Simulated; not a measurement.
{"formula": "LaInO3", "space_group": "P6_3cm", "property": "electric field gradients and quadrupole couplings", "method": {"name": "r²SCAN", "program": "dft", "known_error": "In our tests on 74 crystals, 83 quadrupole couplings of various elements lay typically 10% from the measured ones, and within 25% four times in five, though small ones can be far off."}, "notes": ["The gradients are for atoms at rest. Vzz is the tensor's principal value of largest size. A coupling is the size of eQVzz/h, for the isotope's tabulated quadrupole moment Q (Stone, IAEA, INDC(NDS)-0833, 2021). A site's number counts its element's sites in the structure's order.", "Spin–orbit coupling is left out, which can move the gradients at and beside In. In our tests it moved some heavy elements' by next to nothing, and Bi's in Bi₂Se₃ by over half.", "The remaining notes are on the crystal's structure and ground state.", "The gap in r²SCAN is typically 20 to 30% too narrow, by our tests."], "values": {"sites": {"La1": {"Vzz_1e21_V_per_m2": 8.74, "asymmetry": 0.0, "isotope": "139La", "quadrupole_coupling_size_MHz": 43.5, "highest_NQR_line_MHz": 9.32}, "La2": {"Vzz_1e21_V_per_m2": 14.9, "asymmetry": 0.0, "isotope": "139La", "quadrupole_coupling_size_MHz": 74.2, "highest_NQR_line_MHz": 15.9}, "In": {"Vzz_1e21_V_per_m2": -16.8, "asymmetry": 0.04, "Vzz_axis": "along c (towards a neighbouring O)", "isotope": "115In", "quadrupole_coupling_size_MHz": 314, "highest_NQR_line_MHz": 52.4}, "O1": {"Vzz_1e21_V_per_m2": -7.44, "asymmetry": 0.0, "isotope": "17O", "quadrupole_coupling_size_MHz": 4.6, "highest_NQR_line_MHz": 1.38}, "O2": {"Vzz_1e21_V_per_m2": -7.28, "asymmetry": 0.0, "isotope": "17O", "quadrupole_coupling_size_MHz": 4.5, "highest_NQR_line_MHz": 1.35}, "O3": {"Vzz_1e21_V_per_m2": 5.26, "asymmetry": 0.07, "isotope": "17O", "quadrupole_coupling_size_MHz": 3.26, "highest_NQR_line_MHz": 0.976}, "O4": {"Vzz_1e21_V_per_m2": 5.53, "asymmetry": 0.02, "isotope": "17O", "quadrupole_coupling_size_MHz": 3.43, "highest_NQR_line_MHz": 1.03}}}, "structure": {"cell": {"a": 6.61, "c": 12.437}, "sites": [["La", "2a", 0, 0, 0], ["La", "4b", "1/3", "2/3", 0.0302], ["In", "6c", 0.3337, 0, 0.2682], ["O", "2a", 0, 0, 0.2886], ["O", "4b", "1/3", "2/3", 0.2524], ["O", "6c", 0.3136, 0, 0.1012], ["O", "6c", 0.3531, 0, 0.4347]], "relaxed_in": "r²SCAN", "starting_structure": "a calculated one from the Alexandria database"}, "ground_state": {"method": "r²SCAN", "program": "dft", "energy_above_hull_meV_per_atom": 25, "magnetic_order": "none"}, "notes_on_the_results": {"notes": ["Among the atoms of In, Vzz lies along 6 different directions.", "By Löwdin's projections, In's p orbital along the axis of Vzz holds 0.43 electrons, and the two across it 0.38 each on average. These counts move charge from anions to cations, so they compare only between sites with like neighbours, and to about 0.03 electron. In our tests an imbalance of under 0.2 electron followed the gradient poorly.", "The remaining notes are on the crystal's structure and ground state.", "The crystal lies 25 meV per atom above another structure of this formula, a measured one (COD 2013696) in space group Pnma."]}, "run_times": {"this_property": ["r²SCAN single point with electric field gradients (30 atoms, 108 k-points): 26 s on 4 vCPUs (AMD EPYC).", "r²SCAN single point (30 atoms, 108 k-points): 52 s on 4 vCPUs (AMD EPYC).", "Together these used 5.2 vCPU-minutes."]}}